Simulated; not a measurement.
{"formula": "BaHgS2", "space_group": "Pmc2_1", "property": "relaxed structure and ground state", "method": {"name": "vdW-DF-cx", "program": "VASP 6.6.1", "in_general": "The crystal is relaxed with density functional theory in VASP, a plane-wave PAW code, using vdW-DF-cx, a nonlocal van der Waals functional, with spin. DFT starts from a learned potential's guess (PET-MAD or PET-OMat) where that lies near the starting structure, and from the starting structure too where the guess goes far. A few collinear magnetic orders are tried wherever a moment survives, and the relaxation keeps the starting symmetry unless such an order lowers it. All this is at 0 K, for perfectly ordered crystals, without zero-point energy, spin–orbit coupling or a Hubbard U. VASP gives the energies, forces and stresses, and our own optimiser moves the atoms and the cell, with the stress corrected for the finite cutoff."}, "structure": {"cell": {"a": 4.198, "b": 14.271, "c": 7.284}, "sites": [["Ba", "2a", 0, 0.1015, 0], ["Ba", "2a", 0, 0.3914, 0.3225], ["Hg", "2b", 0.5, 0.1426, 0.5042], ["Hg", "2b", 0.5, 0.3521, 0.841], ["S", "2a", 0, 0.2255, 0.6197], ["S", "2b", 0.5, 0.0153, 0.2731], ["S", "2b", 0.5, 0.2608, 0.1114], ["S", "2b", 0.5, 0.4701, 0.6134]], "relaxed_in": "vdW-DF-cx", "starting_structure": "a measured one from the Crystallography Open Database", "before_relaxation": {"space_group": "Pmc2_1", "cell": {"a": 4.217, "b": 14.409, "c": 7.335}, "sites": [["Ba", "2a", 0, 0.102, 0], ["Ba", "2a", 0, 0.391, 0.3233], ["Hg", "2b", 0.5, 0.1409, 0.5019], ["Hg", "2b", 0.5, 0.351, 0.8359], ["S", "2a", 0, 0.222, 0.6129], ["S", "2b", 0.5, 0.0164, 0.2757], ["S", "2b", 0.5, 0.2628, 0.1047], ["S", "2b", 0.5, 0.4682, 0.6138]]}}, "values": {"volume_Å3_per_atom": 27.27, "density_g_per_cm3": 6.12, "formation_energy_eV_per_atom": -1.262, "band_gap_eV": 1.14, "least_direct_gap_eV": 1.19, "magnetic_order": "none"}, "measured": ["Measured at an unlisted temperature: a = 4.217 Å, b = 14.409 Å and c = 7.335 Å (Wu et al., Inorganic Chemistry, 2015; COD 4342638). The relaxed volume is 2.1% smaller. In the measured cell, the relaxed fractional coordinates put every atom within 0.07 Å of its measured place."], "notes_on_the_results": {"notes": ["Relaxed BaHgS₂: space group Pmc2_1, 16 atoms in the primitive cell, 27.27 Å³ per atom, 6.12 g/cm³", "Neighbours: Ba1 has 7 S at 3.14 to 3.29 Å. Ba2 has 7 S at 3.19 to 3.26 Å. Hg1 has 4 S (1 at 2.48, 2 at 2.55 and 1 at 2.99 Å) [HgS₄, with angles of 84, 98, 111 and 124°; 1 more S at 3.32 Å]. Hg2 has 5 S (2 at 2.36, 2 at 3.20 and 1 at 3.22 Å, the nearest two 168° apart). S1 has 4 Hg (2 at 2.55 and 2 at 3.20 Å, the nearest two 111° apart) and 2 Ba at 3.21 and 3.29 Å. S2 and S4 have 2 Hg (1 at 2.36 to 2.48 and 1 at 2.99 to 3.22 Å) and 4 Ba at 3.14 to 3.26 Å. S3 has 1 Hg at 2.36 Å and 4 Ba at 3.20 Å. The shortest Hg–Hg distance is 3.87 Å.", "Formation energy: −1.262 eV per atom, from bcc Ba (space group Im-3m), β-Hg (space group I4/mmm; vdW-DF-cx puts this form 13 meV per atom lower than α-Hg) and orthorhombic S₈ (space group Fddd).", "Magnetism: no moments survive from a start with parallel spins.", "Band gap (vdW-DF-cx): 1.14 eV, indirect, from a point near k = (0.05, 0, 0) to the zone-boundary point k = (0, 0.5, 0). At their nearest, the two edges' k-points lie 0.23 Å⁻¹ apart. The least direct gap is 1.19 eV, at the zone-boundary point k = (0, 0.5, 0). Here k is in the reciprocal axes of the conventional cell."]}, "run_times": {"this_calculation": ["VASP, vdW-DF-cx single point, 2 runs (16 atoms): 99 s (60 k-points) and 3.3 min (12 k-points, spin-polarised, light settings) on 32 vCPUs.", "The learned potential PET-OMat, finite-difference Hessian to precondition DFT's relaxation (16 atoms): 9 s on 4 vCPUs (AMD EPYC).", "VASP, vdW-DF-cx relaxation (16 atoms, 12 k-points, 4 steps): 3.0 min on 32 vCPUs (AMD EPYC).", "VASP, vdW-DF-cx single point with band energies (16 atoms, 24 k-points, bands at 59 k-points): 2.9 min on 32 vCPUs (Intel Xeon).", "Together these used 5.8 vCPU-hours."]}}